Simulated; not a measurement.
{"formula": "Ba(N3)2", "space_group": "P2_1/m", "property": "the electronic and static permittivities, Born charges and optical vibrations at Γ", "method": {"name": "the dielectric response, starting from the crystal as relaxed in r²SCAN", "program": "our DFT code", "run_in": "r²SCAN", "as_run": ["Our DFT code calculated the response to a field and the vibrations at Γ by perturbation theory in r²SCAN, for the relaxed crystal."], "by_quantity": ["birefringence: r²SCAN, of the electrons alone, at long wavelengths; in size", "refractive index: r²SCAN, of the electrons alone, at long wavelengths"], "in_general": "Perturbation theory gives the electronic permittivity and, except in most magnets, the Born charges. Where it can't take the ground state's functional, another stands in. Harmonic vibrations give the ions' part. Against measurements, r²SCAN's electronic permittivity was typically 5% off (HSE06's 2%), at worst 31% high or 66% low, and the top frequency 3%. Across 120 crystals, r²SCAN's static permittivity was typically 4% off below 20, and 21% above. Our DFT code gives the electrons' response and force constants. A repeat uses VASP. Our own scripts take slopes where runs give only forces or Berry phases, impose symmetry and sum rules, find the modes, and apply Gonze and Lee's formulas."}, "notes": ["Our DFT code calculated the response to a field and the vibrations at Γ by perturbation theory in r²SCAN, for the relaxed crystal."], "structure": {"cell": {"a": 5.451, "b": 4.389, "c": 9.634, "beta": 99.24}, "sites": [["Ba", "2e", 0.1722, 0.25, 0.2175], ["N", "2e", 0.1386, 0.25, 0.9032], ["N", "2e", 0.3508, 0.25, 0.8922], ["N", "2e", 0.5615, 0.25, 0.8837], ["N", "2e", 0.7088, 0.25, 0.3341], ["N", "2e", 0.7421, 0.25, 0.4575], ["N", "2e", 0.775, 0.25, 0.5811]], "relaxed_in": "r²SCAN", "starting_structure": "a measured one from the Crystallography Open Database"}, "values": {"electronic_permittivity": 2.93, "static_permittivity": 6.9, "refractive_index": 1.712, "birefringence": 0.311, "lowest_optical_vibration_at_Γ_in_cm⁻¹": 43, "highest_vibration_at_Γ_without_the_longitudinal_shift_in_cm⁻¹": 2197, "highest_vibration_at_Γ_with_the_longitudinal_shift_in_cm⁻¹": 2240}, "notes_on_the_results": {"notes": ["Electronic permittivity ε∞, with the ions held: 2.35 along b, and from 3.05 to 3.40 in the plane of a and c, with a mean of 2.93. Well below the gap and above the vibrations, the mean gives a refractive index of 1.712, and the birefringence is 0.311.", "Born charges in e, as means over directions, with their range over an element's sites: Ba +2.87, N −1.54 to +1.34.", "Static permittivity, with the ions free and the cell held: 5.31 along b, and from 7.37 to 8.12 in the plane of a and c, with a mean of 6.93. Of the 4.00 that the ions add to the mean, 1.23 comes from the vibration at 143 cm⁻¹ (kinetic energy 70% N and 30% Ba), 1.22 from that at 121 cm⁻¹ (66% N and 34% Ba) and 0.48 from that at 117 cm⁻¹ (81% N and 19% Ba). The lowest vibration that adds 0.1 or more is at 104 cm⁻¹ (95% N), and adds 0.14. The polar vibrations' mean frequency, weighted by what each adds and taken over inverse squares, is 136 cm⁻¹.", "Optical vibrations at Γ, without the longitudinal shift, run from 43 to 2197 cm⁻¹, and number 39. The lowest one's kinetic energy is 72% Ba and 28% N, and the highest one's 100% N. With the field that a long polar wave brings, the highest frequency in any direction is 2240 cm⁻¹."]}, "run_times": {"this_calculation": ["Our DFT code, r²SCAN DFPT Γ-point phonons, permittivity and Born charges with their ground state (14 atoms, 48 k-points): 2.1 min on 16 vCPUs (AMD EPYC)."]}}